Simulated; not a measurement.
{"formula": "ScAu2Ge", "space_group": "Cmcm", "property": "Mössbauer parameters", "of": {"nucleus": "197Au"}, "method": {"name": "r²SCAN", "program": "dft", "known_error": "Those of linear gold(I) were 11 to 38% too small, and those of square-planar gold(III) up to 1.9 mm/s off, most of all where the measured one is near zero."}, "notes": ["Spin–orbit coupling is left out, which can move the gradients at and beside Au. In our tests it moved some heavy elements' by next to nothing, and Bi's in Bi₂Se₃ by over half.", "The line was fitted to shifts from −1.47 to +2.45 mm/s, so one outside that range may be further off."], "structure": {"cell": {"a": 4.006, "b": 10.33, "c": 7.104}, "sites": [["Sc", "4c", 0, 0.0606, 0.25], ["Au", "8f", 0, 0.372, 0.0477], ["Ge", "4c", 0, 0.7753, 0.25]], "relaxed_in": "r²SCAN", "starting_structure": "a calculated one from the Alexandria database"}, "values": {"sites": {"Au": {"isomer_shift_mm_per_s": null, "quadrupole_splitting_mm_per_s": 1.11, "Vzz_1e21_V_per_m2": 9.62, "asymmetry": 0.75, "Vzz_axis": "along a"}}}, "ground_state": {"method": "r²SCAN", "program": "dft", "energy_above_hull_meV_per_atom": 108, "magnetic_order": "none"}, "notes_on_the_results": {"notes": ["The parameters are for atoms at rest. Velocities are for the γ ray of 77.3 keV. The splitting has the sign of eQVzz, for the ground level's tabulated quadrupole moment Q of +547 mb (Stone, IAEA, INDC(NDS)-0833, 2021).", "At Au the isomer shift comes out as +2.64 mm/s.", "By Löwdin's projections in the DFT code, Au's d orbitals hold 9.61 electrons, and dxy + dx²−y² − (dxz + dyz)/2 − dz² is +0.01, with z along the axis of Vzz. These counts move charge from anions to cations, so they compare only between sites with like neighbours, and to about 0.03 electron. A positive imbalance makes Vzz more positive, but uneven p orbitals, which aren't counted, often outweigh it.", "The isomer shift is against a source in Pt, from the density at the nucleus by a straight line that is fitted to the measured shifts of 12 sites. It misses those by nearly a fifth of their range, so the shift isn't given as a value.", "The remaining notes are on the crystal's structure and ground state.", "The crystal's relaxation began in space group P2_1/m with 8 atoms in the primitive cell, and ended within 0.03 Å of the higher symmetry of space group Cmcm."]}, "run_times": {"this_property": ["r²SCAN single point with electric field gradients (8 atoms, 2,688 k-points): 40 s on 16 vCPUs (Intel Xeon).", "r²SCAN single point with electric field gradients on a coarser k-mesh as a check (8 atoms, 1,296 k-points): 80 s on 4 vCPUs (Intel Xeon).", "r²SCAN single point (8 atoms, 648 k-points): 30 s on 16 vCPUs (Intel Xeon).", "Together these used 24 vCPU-minutes."]}}